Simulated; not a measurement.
{"formula": "YNi12B6", "space_group": "R-3m", "property": "orbital make-up of the electronic states", "method": {"name": "r²SCAN, with Löwdin's projections of the states", "program": "our DFT code", "known_error": "In our tests on 61 crystals, our DFT code and VASP agreed within 0.05 eV on a centre and 1 point on a share nine times in ten, but another choice of orbitals often changes a share by 10 to 60% of itself, and typically moves a centre by 0.1 eV, or by 0.3 for an early metal's d and 0.7 for a metal's p."}, "notes": ["Our DFT code projects the states on free atoms' orbitals, made orthogonal by Löwdin's method, and our own script averages over energy, so counts and shares are approximate.", "A shell's centre is the mean energy of the middle 80% of its filled states, over all its element's atoms, and its marks are the means around their 10% and 90% points. Its count includes its share of the bonds, so a formally empty shell has one too.", "Energies are from the Fermi level, and states are counted down to −12 eV, or −17 for Y 4d and B 2p. A shell may have gaps between its marks, so its centre is a mean and needn't be a level. Weight in a distant band can pull a mark far out, and the centre too.", "Densities of states are of both spins, and are converged to about 5%, except beside narrow peaks and in dips. Those at the Fermi level are averaged over about 0.1 eV, so beside a steep edge they take in its tail.", "The rest of the states lies in shells that aren't named, such as most elements' outer s, or in no orbital, as between the atoms. Most metals' empty p shells aren't projected on, so their neighbours' counts and shares take in part of that weight.", "The d shell of Y is wide enough to take in part of the neighbours' states, so its weight in the filled states and at the Fermi level can be too high."], "structure": {"cell": {"a": 9.417, "c": 7.316}, "sites": [["Y", "3a", 0, 0, 0], ["Ni", "18g", 0.3695, 0, 0.5], ["Ni", "18h", 0.0889, 0.9111, 0.365], ["B", "18h", 0.1451, 0.8549, 0.6199]], "relaxed_in": "r²SCAN", "starting_structure": "a calculated one from the Materials Project"}, "values": {"filled_shells": {"Y 4d": {"electrons_per_atom": 1.9, "centre_eV": -3.17, "lower_mark_eV": -7.8, "upper_mark_eV": -0.6}, "Ni 3d": {"electrons_per_atom": 8.8, "centre_eV": -2.52, "lower_mark_eV": -4.8, "upper_mark_eV": -0.9}, "B 2p": {"electrons_per_atom": 2.7, "centre_eV": -4.71, "lower_mark_eV": -7.2, "upper_mark_eV": -2.0}}, "states_at_the_fermi_level_per_eV_per_atom": 0.47, "mean_states_per_eV_per_atom_in_ranges_from_the_fermi_level": {"−1.5 to 0 eV": 0.96, "−0.3 to 0 eV": 0.5, "0 to 0.3 eV": 0.48, "0 to 1.5 eV": 0.4}, "shares_at_the_fermi_level_percent": {"Ni 3d": 68, "B 2p": 18, "Y 4d": 4, "the rest": 9}, "states_at_the_fermi_level_per_eV_per_atom_of_its_element": {"Y 4d": 0.39, "Ni 3d": 0.51, "B 2p": 0.27}}, "ground_state": {"method": "r²SCAN", "program": "our DFT code", "energy_above_hull_meV_per_atom": 0, "magnetic_order": "none"}, "notes_on_the_results": {"notes": ["Within 1.5 eV of the Fermi level the density of states, per eV and atom and averaged over about 0.1 eV, is highest (1.75) at the lower end of that range. Within 1.5 eV of the Fermi level it is lowest (0.22) at the upper end of that range."]}, "run_times": {"this_property": ["Our DFT code, r²SCAN single point with density of states (19 atoms, 7×7×7 k-mesh, 12×12×12 k-mesh for the density of states): 36 s on 16 vCPUs (AMD EPYC)."]}}